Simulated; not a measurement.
{"series": "Guests making the same hops into vacancies of amorphous Ti₃₅Al₁₅N₅₀: hop 2, between sites of Ti", "what_changes": "the guest", "about": "These values are gathered from the members' own records, and the series may have further members that aren't given here. A pair of members is compared in the methods that have both. The methods disagree on it if two put it in opposite orders, each by more than any stated margin, and it's otherwise too close to tell if one is within that margin. Signs are counted likewise. A percentage is null where the mean size is within the margin. Agreement between methods doesn't show that they're right.", "quantities": [{"quantity": "the energy of putting the guest on that site, against both elements, in eV", "methods_and_checks": ["Plane-wave PAW DFT, on paths that a learned potential proposed, in cells of 100 to 120 atoms that learned potentials quenched. The other methods are single points on them, and PBEsol's and RPBE's are scaled to their own volumes. This sort of host hasn't been checked. In metallic glasses, changes between guests in the main method's mean activation over the host's own atom missed those in measured activation energies of diffusion by 105% of their size. Sites differ, and one guest's barriers in one host scatter by a median 60% of their mean."], "members": [{"member": "Li", "r²SCAN": 1.63, "PBEsol": 1.88, "RPBE": 1.45}, {"member": "Be", "r²SCAN": 2.28, "PBEsol": 2.36, "RPBE": 2.05}, {"member": "B", "note": "With no vacancy beside it, the guest slid 1.1 Å off the site.", "r²SCAN": 2.94, "PBEsol": 3.0, "RPBE": 2.61}, {"member": "Na", "r²SCAN": 2.15, "PBEsol": 2.53, "RPBE": 2.19}, {"member": "Mg", "r²SCAN": 1.24, "PBEsol": 1.49, "RPBE": 1.31}, {"member": "Al", "r²SCAN": 1.41, "PBEsol": 1.41}, {"member": "Si", "r²SCAN": 2.77, "PBEsol": 2.52, "RPBE": 2.65}, {"member": "P", "r²SCAN": 4.05, "PBEsol": 3.68, "RPBE": 3.87}, {"member": "K", "r²SCAN": 2.98, "PBEsol": 3.07, "RPBE": 3.03}, {"member": "V", "r²SCAN": 1.13, "PBEsol": 1.14, "RPBE": 1.09}, {"member": "Cr"}, {"member": "Mn"}, {"member": "Fe"}, {"member": "Co"}, {"member": "Ni"}, {"member": "Zn", "r²SCAN": 2.75, "PBEsol": 2.91, "RPBE": 2.7}, {"member": "Ga", "r²SCAN": 2.91, "PBEsol": 2.89, "RPBE": 2.8}, {"member": "Ge", "r²SCAN": 3.57, "PBEsol": 3.22, "RPBE": 3.3}, {"member": "Y", "r²SCAN": -0.24, "PBEsol": -0.05, "RPBE": -0.17}, {"member": "Zr", "r²SCAN": -0.38, "PBEsol": -0.32, "RPBE": -0.35}, {"member": "Nb", "r²SCAN": 0.85, "PBEsol": 0.79, "RPBE": 0.75}, {"member": "Mo", "r²SCAN": 2.11, "PBEsol": 1.83, "RPBE": 1.87}, {"member": "Ru", "r²SCAN": 2.75, "PBEsol": 2.6, "RPBE": 2.55}, {"member": "Rh", "r²SCAN": 2.75, "PBEsol": 2.6, "RPBE": 2.54}, {"member": "Pd", "r²SCAN": 2.79, "PBEsol": 2.96, "RPBE": 2.53}, {"member": "Ag", "r²SCAN": 3.39, "PBEsol": 3.55, "RPBE": 3.24}, {"member": "In", "r²SCAN": 3.16, "PBEsol": 3.33, "RPBE": 3.17}, {"member": "Sn", "r²SCAN": 3.65, "PBEsol": 3.59, "RPBE": 3.49}, {"member": "Sb", "r²SCAN": 3.73, "PBEsol": 3.4, "RPBE": 3.43}, {"member": "La", "r²SCAN": 0.52, "PBEsol": 0.64, "RPBE": 0.56}, {"member": "Hf", "r²SCAN": -0.38, "PBEsol": -0.32, "RPBE": -0.33}, {"member": "Ta", "r²SCAN": 0.72, "PBEsol": 0.65, "RPBE": 0.64}, {"member": "W", "r²SCAN": 2.4, "PBEsol": 2.06, "RPBE": 2.12}, {"member": "Re", "r²SCAN": 2.86, "PBEsol": 2.59, "RPBE": 2.63}, {"member": "Ir", "r²SCAN": 3.2, "PBEsol": 2.97, "RPBE": 2.97}, {"member": "Pt", "note": "With no vacancy beside it, the guest slid 1.1 Å off the site.", "r²SCAN": 2.57, "PBEsol": 2.87, "RPBE": 2.34}, {"member": "Au", "r²SCAN": 3.45, "PBEsol": 3.68, "RPBE": 3.15}, {"member": "Bi", "r²SCAN": 4.24, "PBEsol": 3.85, "RPBE": 3.92}]}, {"quantity": "the guest's binding to the vacancy, positive where they attract, in eV", "methods_and_checks": ["Plane-wave PAW DFT, on paths that a learned potential proposed, in cells of 100 to 120 atoms that learned potentials quenched. The other methods are single points on them, and PBEsol's and RPBE's are scaled to their own volumes. This sort of host hasn't been checked. In metallic glasses, changes between guests in the main method's mean activation over the host's own atom missed those in measured activation energies of diffusion by 105% of their size. Sites differ, and one guest's barriers in one host scatter by a median 60% of their mean."], "members": [{"member": "Li", "note": "Beside the vacancy the guest led to an arrangement that is lower for the host's own atom too, and that gain would count as binding."}, {"member": "Be", "note": "The pair falls from its start with hardly any barrier, so that is no resting place."}, {"member": "B", "note": "Its record lists a doubt.", "r²SCAN": 0.93, "PBEsol": 1.01, "RPBE": 0.98}, {"member": "Na", "note": "Beside the vacancy the guest led to an arrangement that is lower for the host's own atom too, and that gain would count as binding."}, {"member": "Mg", "note": "Beside the vacancy the guest led to an arrangement that is lower for the host's own atom too, and that gain would count as binding."}, {"member": "Al", "r²SCAN": 0.23, "PBEsol": 0.16, "RPBE": 0.15}, {"member": "Si", "note": "Beside the vacancy the guest led to an arrangement that is lower for the host's own atom too, and that gain would count as binding."}, {"member": "P", "note": "The guest's places with and without the vacancy are 2.1 Å apart, so the difference between two sites would count as binding."}, {"member": "K", "note": "The guest's places with and without the vacancy are 1.3 Å apart, so the difference between two sites might count as binding."}, {"member": "V", "note": "Beside the vacancy the guest led to an arrangement that is lower for the host's own atom too, and that gain would count as binding."}, {"member": "Cr"}, {"member": "Mn"}, {"member": "Fe"}, {"member": "Co"}, {"member": "Ni"}, {"member": "Zn", "note": "Beside the vacancy the guest led to an arrangement that is lower for the host's own atom too, and that gain would count as binding."}, {"member": "Ga", "note": "Beside the vacancy the guest led to an arrangement that is lower for the host's own atom too, and that gain would count as binding."}, {"member": "Ge", "note": "Beside the vacancy the guest led to an arrangement that is lower for the host's own atom too, and that gain would count as binding."}, {"member": "Y", "note": "Beside the vacancy the guest led to an arrangement that is lower for the host's own atom too, and that gain would count as binding."}, {"member": "Zr", "note": "Beside the vacancy the guest led to an arrangement that is lower for the host's own atom too, and that gain would count as binding."}, {"member": "Nb", "r²SCAN": 0.05, "PBEsol": 0.09, "RPBE": 0.02}, {"member": "Mo", "note": "Its record lists a doubt.", "r²SCAN": 0.06, "PBEsol": 0.07, "RPBE": 0.05}, {"member": "Ru", "note": "The pair falls from its start with hardly any barrier, so that is no resting place."}, {"member": "Rh", "note": "Beside the vacancy the guest led to an arrangement that is lower for the host's own atom too, and that gain would count as binding."}, {"member": "Pd", "note": "Beside the vacancy the guest led to an arrangement that is lower for the host's own atom too, and that gain would count as binding."}, {"member": "Ag", "note": "Beside the vacancy the guest led to an arrangement that is lower for the host's own atom too, and that gain would count as binding."}, {"member": "In", "note": "Beside the vacancy the guest led to an arrangement that is lower for the host's own atom too, and that gain would count as binding."}, {"member": "Sn", "note": "Beside the vacancy the guest led to an arrangement that is lower for the host's own atom too, and that gain would count as binding."}, {"member": "Sb", "note": "Beside the vacancy the guest led to an arrangement that is lower for the host's own atom too, and that gain would count as binding."}, {"member": "La", "note": "Beside the vacancy the guest led to an arrangement that is lower for the host's own atom too, and that gain would count as binding."}, {"member": "Hf", "note": "Beside the vacancy the guest led to an arrangement that is lower for the host's own atom too, and that gain would count as binding."}, {"member": "Ta", "r²SCAN": 0.0, "PBEsol": 0.03, "RPBE": 0.0}, {"member": "W", "note": "Its record lists a doubt.", "r²SCAN": 0.17, "PBEsol": 0.19, "RPBE": 0.14}, {"member": "Re", "note": "Its record lists a doubt.", "r²SCAN": 0.09, "PBEsol": 0.12, "RPBE": 0.1}, {"member": "Ir", "r²SCAN": 0.85, "RPBE": 0.78}, {"member": "Pt", "note": "The guest's places with and without the vacancy are 1.4 Å apart, so the difference between two sites might count as binding."}, {"member": "Au", "note": "The guest's places with and without the vacancy are 1.1 Å apart, so the difference between two sites might count as binding."}, {"member": "Bi", "note": "Beside the vacancy the guest led to an arrangement that is lower for the host's own atom too, and that gain would count as binding."}]}, {"quantity": "the hop's barrier, in eV", "methods_and_checks": ["Plane-wave PAW DFT, on paths that a learned potential proposed, in cells of 100 to 120 atoms that learned potentials quenched. The other methods are single points on them, and PBEsol's and RPBE's are scaled to their own volumes. This sort of host hasn't been checked. In metallic glasses, changes between guests in the main method's mean activation over the host's own atom missed those in measured activation energies of diffusion by 105% of their size. Sites differ, and one guest's barriers in one host scatter by a median 60% of their mean."], "members": [{"member": "Li", "note": "Its record lists a doubt.", "r²SCAN": 0.33, "PBEsol": 0.35, "RPBE": 0.13}, {"member": "Be", "note": "The guest hardly rests at its start, as its path rises by under 0.05 eV, on the band or in the single points."}, {"member": "B", "note": "From both sites the guest relaxed to within 1 Å of one place, so it makes no hop between them."}, {"member": "Na", "note": "Its record lists a doubt.", "r²SCAN": 0.21, "PBEsol": 0.2, "RPBE": 0.15}, {"member": "Mg", "note": "Its record lists a doubt.", "r²SCAN": 0.77, "PBEsol": 0.57, "RPBE": 0.54}, {"member": "Al", "PBEsol": 0.5, "RPBE": 0.48}, {"member": "Si", "note": "Its record lists a doubt.", "r²SCAN": 1.54, "PBEsol": 1.41, "RPBE": 1.26}, {"member": "P", "note": "Its record lists a doubt.", "r²SCAN": 1.73, "PBEsol": 1.25, "RPBE": 1.52}, {"member": "K", "note": "Its record lists a doubt.", "r²SCAN": 0.17, "PBEsol": 0.24, "RPBE": 0.09}, {"member": "Ti", "r²SCAN": 0.92, "PBEsol": 0.98, "RPBE": 0.81}, {"member": "V", "note": "Its record lists a doubt.", "r²SCAN": 1.08, "PBEsol": 1.53, "RPBE": 1.15}, {"member": "Cr"}, {"member": "Mn"}, {"member": "Fe"}, {"member": "Co"}, {"member": "Ni"}, {"member": "Zn", "note": "Its record lists a doubt.", "r²SCAN": 1.06, "PBEsol": 0.85, "RPBE": 0.86}, {"member": "Ga", "note": "Its record lists a doubt.", "r²SCAN": 0.78, "PBEsol": 0.51, "RPBE": 0.57}, {"member": "Ge", "note": "Its record lists a doubt.", "r²SCAN": 0.47, "PBEsol": 0.24, "RPBE": 0.32}, {"member": "Y", "note": "Its record lists a doubt.", "r²SCAN": 0.59, "PBEsol": 0.35, "RPBE": 0.53}, {"member": "Zr", "note": "Its record lists a doubt.", "r²SCAN": 1.24, "PBEsol": 1.02, "RPBE": 1.08}, {"member": "Nb", "r²SCAN": 1.13, "PBEsol": 1.31, "RPBE": 1.07}, {"member": "Mo", "note": "Its record lists a doubt.", "r²SCAN": 0.88, "PBEsol": 1.26, "RPBE": 0.92}, {"member": "Ru", "note": "The guest hardly rests at its start, as its path rises by under 0.05 eV, on the band or in the single points."}, {"member": "Rh", "note": "Its record lists a doubt.", "r²SCAN": 0.26, "PBEsol": 0.18, "RPBE": 0.28}, {"member": "Pd", "note": "Its record lists a doubt.", "r²SCAN": 1.07, "PBEsol": 0.9, "RPBE": 0.93}, {"member": "Ag", "note": "Its record lists a doubt.", "r²SCAN": 0.86, "PBEsol": 0.84, "RPBE": 0.68}, {"member": "In", "note": "From both sites the guest relaxed to within 1 Å of one place, so it makes no hop between them."}, {"member": "Sn", "note": "From both sites the guest relaxed to within 1 Å of one place, so it makes no hop between them."}, {"member": "Sb", "note": "From both sites the guest relaxed to within 1 Å of one place, so it makes no hop between them."}, {"member": "La", "note": "Its record lists a doubt.", "r²SCAN": 0.41, "PBEsol": 0.18, "RPBE": 0.43}, {"member": "Hf", "note": "Its record lists a doubt.", "r²SCAN": 1.43, "PBEsol": 1.2, "RPBE": 1.22}, {"member": "Ta", "r²SCAN": 1.43, "PBEsol": 1.5, "RPBE": 1.27}, {"member": "W", "note": "Its record lists a doubt.", "PBEsol": 1.54, "RPBE": 1.23}, {"member": "Re", "note": "Its record lists a doubt.", "r²SCAN": 0.62, "PBEsol": 0.87, "RPBE": 0.72}, {"member": "Ir", "r²SCAN": 1.32, "PBEsol": 0.95, "RPBE": 1.19}, {"member": "Pt", "note": "Its record lists a doubt.", "r²SCAN": 1.09, "PBEsol": 0.75, "RPBE": 0.98}, {"member": "Au", "note": "Its record lists a doubt.", "r²SCAN": 1.25, "PBEsol": 0.99, "RPBE": 1.08}, {"member": "Bi", "note": "From both sites the guest relaxed to within 1 Å of one place, so it makes no hop between them."}]}, {"quantity": "the energy of forming the vacancy beside the guest and making the hop, over that for the host's own atom, in eV", "methods_and_checks": ["Plane-wave PAW DFT, on paths that a learned potential proposed, in cells of 100 to 120 atoms that learned potentials quenched. The other methods are single points on them, and PBEsol's and RPBE's are scaled to their own volumes. This sort of host hasn't been checked. In metallic glasses, changes between guests in the main method's mean activation over the host's own atom missed those in measured activation energies of diffusion by 105% of their size. Sites differ, and one guest's barriers in one host scatter by a median 60% of their mean."], "members": [{"member": "Li", "note": "Beside the vacancy the guest led to an arrangement that is lower for the host's own atom too, and that gain would count as binding."}, {"member": "Be", "note": "The guest hardly rests at its start, as its path rises by under 0.05 eV, on the band or in the single points."}, {"member": "B", "note": "From both sites the guest relaxed to within 1 Å of one place, so it makes no hop between them."}, {"member": "Na", "note": "Beside the vacancy the guest led to an arrangement that is lower for the host's own atom too, and that gain would count as binding."}, {"member": "Mg", "note": "Beside the vacancy the guest led to an arrangement that is lower for the host's own atom too, and that gain would count as binding."}, {"member": "Al", "r²SCAN": -0.46, "PBEsol": -0.64, "RPBE": -0.48}, {"member": "Si", "note": "Beside the vacancy the guest led to an arrangement that is lower for the host's own atom too, and that gain would count as binding."}, {"member": "P", "note": "The guest's places with and without the vacancy are 2.1 Å apart, so the difference between two sites would count as binding."}, {"member": "K", "note": "The guest's places with and without the vacancy are 1.3 Å apart, so the difference between two sites might count as binding."}, {"member": "V", "note": "Beside the vacancy the guest led to an arrangement that is lower for the host's own atom too, and that gain would count as binding."}, {"member": "Cr"}, {"member": "Mn"}, {"member": "Fe"}, {"member": "Co"}, {"member": "Ni"}, {"member": "Zn", "note": "Beside the vacancy the guest led to an arrangement that is lower for the host's own atom too, and that gain would count as binding."}, {"member": "Ga", "note": "Beside the vacancy the guest led to an arrangement that is lower for the host's own atom too, and that gain would count as binding."}, {"member": "Ge", "note": "Beside the vacancy the guest led to an arrangement that is lower for the host's own atom too, and that gain would count as binding."}, {"member": "Y", "note": "Beside the vacancy the guest led to an arrangement that is lower for the host's own atom too, and that gain would count as binding."}, {"member": "Zr", "note": "Beside the vacancy the guest led to an arrangement that is lower for the host's own atom too, and that gain would count as binding."}, {"member": "Nb", "r²SCAN": 0.16, "PBEsol": 0.23}, {"member": "Mo", "note": "Its record lists a doubt.", "r²SCAN": -0.11, "PBEsol": 0.21, "RPBE": 0.07}, {"member": "Ru", "note": "The guest hardly rests at its start, as its path rises by under 0.05 eV, on the band or in the single points."}, {"member": "Rh", "note": "Beside the vacancy the guest led to an arrangement that is lower for the host's own atom too, and that gain would count as binding."}, {"member": "Pd", "note": "Beside the vacancy the guest led to an arrangement that is lower for the host's own atom too, and that gain would count as binding."}, {"member": "Ag", "note": "Beside the vacancy the guest led to an arrangement that is lower for the host's own atom too, and that gain would count as binding."}, {"member": "In", "note": "From both sites the guest relaxed to within 1 Å of one place, so it makes no hop between them."}, {"member": "Sn", "note": "From both sites the guest relaxed to within 1 Å of one place, so it makes no hop between them."}, {"member": "Sb", "note": "From both sites the guest relaxed to within 1 Å of one place, so it makes no hop between them."}, {"member": "La", "note": "Beside the vacancy the guest led to an arrangement that is lower for the host's own atom too, and that gain would count as binding."}, {"member": "Hf", "note": "Beside the vacancy the guest led to an arrangement that is lower for the host's own atom too, and that gain would count as binding."}, {"member": "Ta", "r²SCAN": 0.51, "PBEsol": 0.49, "RPBE": 0.47}, {"member": "W", "note": "Its record lists a doubt.", "PBEsol": 0.37, "RPBE": 0.28}, {"member": "Re", "note": "Its record lists a doubt.", "PBEsol": -0.22, "RPBE": -0.19}, {"member": "Ir", "r²SCAN": -0.45, "PBEsol": -0.28}, {"member": "Pt", "note": "The guest's places with and without the vacancy are 1.4 Å apart, so the difference between two sites might count as binding."}, {"member": "Au", "note": "The guest's places with and without the vacancy are 1.1 Å apart, so the difference between two sites might count as binding."}, {"member": "Bi", "note": "From both sites the guest relaxed to within 1 Å of one place, so it makes no hop between them."}]}]}